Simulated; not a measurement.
{"formula": "CaInGa3", "space_group": "Pmn2_1", "property": "relaxed structure and formation energy", "method": {"name": "r²SCAN", "program": "dft", "known_error": "On alloys and other crystals with few anions or none in our tests, it missed measured formation enthalpies by 0.05 eV per atom and volumes by 1.5% on average. Its competing phases and elements may have used any of our builds. Put on one zero, their energies agreed within 0.13 meV per atom in nine of ten, but about one magnetic run in fifty ended in another state."}, "notes": ["A learned potential took the relaxation's first steps, and DFT finished it. No distortion of lower symmetry was looked for, except any that an order of spins or orbitals brings, so the crystal may be unstable against one.", "The hull is built from a list of measured and predicted phases of these elements, in the same method. Most of those were relaxed by a learned potential and then loosely by DFT, which in a few left the potential's cell as it was.", "The states at the Fermi level are averaged over about 0.1 eV.", "A label such as Ga1 counts that element's sites, in the structure's order.", "The formation energy is relative to fcc Ca, tetragonal In and α-Ga.", "Our list of phases has no other structure of this formula, so none was compared."], "structure": {"cell": {"a": 5.836, "b": 6.189, "c": 6.133}, "sites": [["Ca", "2a", 0, 0.2388, 0], ["In", "2a", 0, 0.6035, 0.3474], ["Ga", "2a", 0, 0.9038, 0.6534], ["Ga", "4b", 0.2466, 0.2349, 0.49]], "relaxed_in": "r²SCAN", "before_relaxation": {"source": "a calculated one from the Alexandria database", "space_group": "Pmn2_1", "cell": {"a": 5.894, "b": 6.297, "c": 6.175}, "sites": [["Ca", "2a", 0, 0.2369, 0], ["In", "2a", 0, 0.5998, 0.35], ["Ga", "2a", 0, 0.9047, 0.6523], ["Ga", "4b", 0.248, 0.2342, 0.4911]]}}, "values": {"formation_energy_eV_per_atom": -0.321, "energy_above_hull_meV_per_atom": 85, "cohesive_energy_eV_per_atom": 2.92, "band_gap_eV": 0.0, "states_at_fermi_level_per_eV_per_atom": 0.19, "unenhanced_sommerfeld_coefficient_mJ_per_K2_per_mol_of_atoms": 0.44, "density_g_per_cm3": 5.46, "volume_Å3_per_atom": 22.15, "magnetic_order": "none", "dimensions_of_bonding": 3, "is_polar": true, "nearest_neighbours_Å": {"In–Ga": 2.64, "Ga–Ga": 2.68, "Ca–Ga": 2.97}, "neighbours": {"Ca": "11 Ga at 2.97 to 3.58 Å and 3 In (1 at 3.10 and 2 at 3.22 Å)", "In": "5 Ga (1 at 2.64, 2 at 2.83 and 2 at 2.84 Å) and 3 Ca (1 at 3.10 and 2 at 3.22 Å)", "Ga1": "1 In at 2.64 Å, 4 Ga (2 at 2.68 and 2 at 2.70 Å) and 3 Ca (1 at 2.97 and 2 at 3.19 Å)", "Ga2": "4 Ga at 2.68 to 2.96 Å, 2 In at 2.83 and 2.84 Å and 4 Ca at 3.28 to 3.58 Å"}, "lowest_mixture_of_other_formulas": [{"formula": "CaGa4", "space_group": "I4/mmm", "share_of_atoms": 0.75, "formation_energy_eV_per_atom": -0.422, "structure_is_from": "the Materials Project"}, {"formula": "CaIn2", "space_group": "P6_3/mmc", "share_of_atoms": 0.15, "formation_energy_eV_per_atom": -0.594, "structure_is_from": "the Materials Project"}, {"formula": "In", "share_of_atoms": 0.1}], "energy_above_that_mixture_meV_per_atom": 85}, "notes_on_the_results": {"notes": ["No moments survive from a start with parallel spins.", "Its electrons could fill whole bands, but these overlap the next by at least 1.03 eV."]}, "run_times": {"relaxation_and_ground_state": ["The learned potential PET-MAD, first guess at the structure, which DFT may not use (10 atoms): 12 s on 4 vCPUs (Intel Xeon).", "r²SCAN single point, 4 runs (10 atoms): from 24 s (150 k-points, light settings) to 45 s (150 k-points, spin-polarised, light settings) on 4 vCPUs (Intel Xeon), summing to 2.3 min.", "r²SCAN relaxation, 2 runs (10 atoms, 4 steps): 11 s (420 k-points) and 16 s (180 k-points) on 16 vCPUs.", "r²SCAN single point with band energies (10 atoms, 200 k-points, bands at 205 k-points): 20 s on 16 vCPUs (Intel Xeon).", "Together these used 23 vCPU-minutes."]}}